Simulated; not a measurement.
{"formula": "CaMg(PO4)F", "space_group": "C2/c", "property": "spin–orbit splittings at the band edges", "method": {"name": "r²SCAN with spin–orbit coupling", "program": "dft", "known_error": "In our tests on 11 semiconductors with no atom heavier than tellurium, r²SCAN's split-off energies were typically 5% under the measured ones (in Carrier and Wei, arXiv:cond-mat/0403409), while its gaps are usually too narrow, and its spin splittings have had only one test against measurement (Sakano et al., arXiv:1205.3005)."}, "notes": ["The bands, and so the gap, were made self-consistent with spin–orbit coupling, with no atom moved.", "The crystal has an inversion, which with time reversal keeps every level twofold, so no band's spins are split.", "The remaining notes are on the crystal's structure and ground state.", "The gap in r²SCAN is typically 20 to 30% too narrow, by our tests."], "structure": {"cell": {"a": 6.517, "b": 8.733, "c": 6.918, "beta": 112.48}, "sites": [["Ca", "4e", 0, 0.337, 0.25], ["Mg", "4a", 0, 0, 0], ["P", "4e", 0, 0.679, 0.25], ["O", "8f", 0.1083, 0.2197, 0.6312], ["O", "8f", 0.1707, 0.4279, 0.9097], ["F", "4e", 0, 0.0838, 0.25]], "relaxed_in": "r²SCAN", "starting_structure": "a calculated one from the Materials Project"}, "values": {"r²SCAN_gap_without_the_coupling_eV": 6.59, "r²SCAN_gap_with_the_coupling_eV": 6.59, "valence_top_at": "Γ", "conduction_bottom_at": "Γ", "valence_spin_splitting_meV": 0, "valence_spin_splitting_coefficient_α_eV_Å": 0, "conduction_spin_splitting_meV": 0, "conduction_spin_splitting_coefficient_α_eV_Å": 0}, "ground_state": {"method": "r²SCAN", "program": "dft", "energy_above_hull_meV_per_atom": 0, "magnetic_order": "none"}, "notes_on_the_results": {"notes": ["Without the coupling, the valence edge at Γ has three levels within 105 meV. With it, the second pair of levels there lies 53 meV lower than the first, and the third 105 meV lower. The closest fit to one threefold level has a split-off energy of 11 meV. That doesn't count as a value, since unrelated levels can fit so small an energy by chance.", "Without the coupling, the conduction edge isn't a threefold level that lies clear of the other bands, so it gets no split-off energy."]}, "run_times": {"this_property": ["r²SCAN+SOC single point with band energies (16 atoms, 48 k-points, with a search for the band edges over many further k-points): 14 s on 16 vCPUs (AMD EPYC)."]}}